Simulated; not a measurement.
{"formula": "FeTe", "space_group": "Cmme", "property": "magnetic ordering temperature, exchange couplings and magnons", "method": {"name": "r²SCAN linear response, with a classical Monte Carlo", "program": "The DFT code and UppASD 6.0.2", "known_error": "On insulators it came within a fifth of the measured ordering temperature for 10 of 16 in our first test, but within a quarter for only 3 of 11 in a second, where it gave 0.5 to 5 times the measured one."}, "notes": ["The spins are turned slightly, with all the electrons free to relax, and the energy is mapped on E = −Σ J e·e over pairs of unit vectors, so a positive J favours parallel spins.", "The response is on a k-mesh of 128 points, with 92 empty bands and a smearing of 0.05 eV.", "The Curie–Weiss temperature is much rougher than an ordering temperature, and can have the wrong sign where couplings compete.", "With the same couplings, quantum spins S would have mean-field and Curie–Weiss temperatures (S + 1)/S times as large as these classical ones.", "For Cr, Mn, Fe and Ni, r²SCAN's couplings are about 1.1 to 1.7 times too strong (judging by Alaei et al., arXiv:2504.15764). Classical spins order too low, which partly hides that in the temperature.", "The values leave out spin–orbit coupling.", "The remaining notes are on the crystal's structure and ground state.", "In square sheets of Fe in tetrahedra, r²SCAN gives moments that are too large, and often a gap. Real crystals with such sheets are mostly metals, with smaller moments or, as in FeSe and LiFeAs, no magnetic order.", "r²SCAN+rVV10 can choose the wrong magnetic order, or give one to a crystal that really has none."], "caution": "Some of these results are doubtful; see the notes after them.", "values": {"neel_temperature_K": null}, "structure": {"cell": {"a": 5.499, "b": 5.883, "c": 6.217}, "sites": [["Fe", "4a", 0.25, 0, 0], ["Te", "4g", 0, 0.25, 0.2675]], "relaxed_in": "r²SCAN+rVV10", "starting_structure": "a calculated one from the Open Quantum Materials Database"}, "ground_state": {"method": "r²SCAN+rVV10", "program": "dft", "energy_above_hull_meV_per_atom": 0, "magnetic_order": "antiferromagnetic"}, "notes_on_the_results": {"notes": ["None of the figures below is given as a value, since r²SCAN gives its sheets of Fe a gap and moments that are probably false, and with those it orders FeTe at ten times its measured temperature.", "In this calculation it is an insulator, with a gap of 0.46 eV. That is judged on a k-mesh, between whose points so narrow a gap may close. Its spins are Fe 3.29 μB, with what they induce around them.", "The chief couplings in meV, each with the first atom's number of such neighbours and how their spins lie: Fe–Fe +38.8 (2 at 2.75 Å, parallel), −85.6 (2 at 2.94 Å, opposed), −16.9 (4 at 4.03 Å, opposed), −1.3 (4 at 6.24 Å, opposed), +1.8 (4 at 6.49 Å, parallel), −0.7 (4 at 8.30 Å, opposed).", "All of one atom's couplings add up to: Fe +338 meV. In such a sum each counts as positive where it favours this order. The model fades them out between 7 and 14 Å, and each sum is of the faded ones, though the chief couplings are given whole. In the model, parallel spins lie 250 meV per spin above this order, with the structure held.", "In the model this order is stable against every small turn, so no spiral, canting or other order lies lower.", "In a classical Monte Carlo (UppASD) it orders at 791 K, against 1310 K in mean field. In one direction its order has next to no stiffness, since its layers or chains are hardly coupled or since couplings cancel, and a lone layer or chain of such spins never quite orders. So the Monte Carlo's figure is only an estimate: the temperature at which the order spreads across the finite sample that was simulated, or across one of its layers. Whether and where the real crystal orders would depend on its anisotropy and on quantum fluctuations, which are left out. The Curie–Weiss temperature is −629 K for these classical spins.", "Magnons, by UppASD's linear spin-wave theory without anisotropy: their band is 247 meV wide, and long waves travel at 73 km/s in the fastest direction and 14 in the slowest.", "The remaining notes are on the crystal's structure and ground state.", "The crystal's relaxation began in space group Pmmn with 4 atoms in the primitive cell, and didn't keep that symmetry.", "Only estimates put some other structures of this formula higher, so one may still be lower. They rest partly on a stored DFT result in the DFT code's r²SCAN, shifted by a fit to the scale of the DFT code's r²SCAN+rVV10, and partly on a structure that a learned potential relaxed, and DFT didn't."]}, "run_times": {"this_property": ["r²SCAN single point (8 atoms, 75 k-points, spin-polarised, light settings): 12 s on 4 vCPUs (Intel Xeon).", "r²SCAN single point with exchange couplings (8 atoms, 128 k-points, spin-polarised): 4.0 min on 16 vCPUs (Intel Xeon).", "UppASD, classical Heisenberg Monte Carlo temperature scan with the model's ground state and spin waves (4 spins and 468 couplings per cell, supercells of some thousands of spins): 27 s on 16 vCPUs (Intel Xeon).", "Together these used 71 vCPU-minutes."]}}